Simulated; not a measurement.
{"material": "amorphous SiO₂/largely crystalline HfO₂ with an oxide layer of 50% Ra and 50% Zr, at 10.9×10¹⁴ cations/cm²", "family": "thinner and thicker dipole layers between amorphous silica and largely crystalline hafnia", "design": {"dopant": "Ra", "codopant": "Zr", "share": 50, "cations": 12}, "added_cations_1e14_per_cm2": {"Ra": 5.44, "Zr": 5.44}, "method": "Learned potentials made this structure. NEP89 quenched the two films, and PET-MAD relaxed them, and then, with every mass set to 25 u, melted the middle of the stack at 5000 K, held it at 3200 K for 4.5 ps, cooled it to 1400 K in 9 ps and then to 100 K, and relaxed it. r²SCAN at 500 eV (PAW, Γ point, dipole correction) then relaxed it for up to 12 steps, towards 0.12 eV/Å. Atoms tagged 0 stayed where the potentials put them, and those tagged 2 moved as one body. The undoped stacks' and crystalline oxides' values were calculated beforehand in the DFT code, with the same PAW files. A threshold shift is the vacuum step of a blank, which is the same stack with a layer of HfO₂, less this stack's. The blank's layer has as many cations as this one. What HSE06 adds to the blank is taken from a blank with eight. No cell was tested for whether bonds still join the silica to the hafnia.", "check_against_measurements": "At this dose the method failed its check. With La, Al and Y, mean shifts from the blank were 0.37 V off, where predicting no shift gives 0.29, though the three came out in the measured order. From the stack with no layer, which wasn't the check's zero, they were 0.20 V off. The measured values were interpolated or scaled from other doses, and the other elements and quantities are unchecked at this one. No measured shift was compared for Ra. No measured shift was compared for Zr.", "limits": "There is no silicon channel, gate metal or fixed charge, and the layer was put at the interface by hand. The potentials have no explicit long-range electrostatics. PET-MAD's energies favour large dipoles more than r²SCAN's do, so it probably exaggerates differences between layers. The slab's free faces can set its gap. The melt's height is fixed by an assumed volume for each oxide, which the added thickness mostly repeats.", "note": "This is one small glass. Its step scatters from glass to glass by 0.6 to 1.2 V, depending on the layer, so only the mean of many is a prediction. A state's shares are as the DFT code divides it among the atoms, and another division would give other shares.", "zero_of_the_shifts": "The blank only adds HfO₂ to HfO₂, which should shift nothing, yet its vacuum step lies 0.41 ± 0.05 V from that of the stack with no layer, for an unknown cause. So the zero of these shifts is unsure by about that much, and those from the blank were mostly more negative than the measured ones.", "threshold_shift_of_all_cells_V": {"mean": -0.946, "standard_error": 0.072, "cells": 127, "mean_from_the_stack_with_no_layer": -0.534}, "r2SCAN": {"vacuum_step_hafnia_less_silica_eV": -1.309, "slab_gap_eV": 3.672, "highest_filled_state_shares": {"O": 0.94, "Si": 0.04, "Hf": 0.0, "Zr": 0.01, "Ra": 0.01}, "lowest_empty_state_shares": {"O": 0.56, "Si": 0.01, "Hf": 0.13, "Zr": 0.05, "Ra": 0.26}, "threshold_shift_V": 0.166, "largest_force_left_eV_per_angstrom": 0.72, "dopants": {"Ra": {"effective_coordination_number": 6.09, "oxygen_bond_angstrom": 2.796, "share_of_its_oxygens_on_Si": 0.38, "share_of_its_oxygens_on_Hf": 0.5}, "Zr": {"effective_coordination_number": 4.47, "oxygen_bond_angstrom": 2.02, "share_of_its_oxygens_on_Si": 0.76, "share_of_its_oxygens_on_Hf": 0.08}}, "Si_O_Si_bridges": 38, "oxygens_on_one_Si": 20, "O_O_bonds": 0}, "structure_from_the_learned_potentials": {"cell_angstrom": [10.5, 10.5, 31.0], "elements": "O O O O O O Si O Si Si Si O O O O O Si Si Si O O O O O O Si Si Si O O O Si O O O O Si O O O O Si O O O O Si Si O O Si Si O O Si O O O O O Si Si Si Si O O O Si O O O Si O O Hf O O Hf O Hf O O O Hf O Hf O O O O Hf O Hf Hf Hf Hf O O O O O O Hf O O O Hf O Hf O O O O Hf O O Hf Hf O O O Hf O O Hf O Hf O O O Hf Hf O O O Hf Hf O O O O Hf O O O O Zr O Ra O Ra Ra Zr O O O Ra O O Zr O Zr O O O Zr Ra Ra Zr O O O O O", "tags": "101110011011010001010010011000100001011110010000100011110011111001010101211122122221221112212111211211222111121122221212211221122111221221112221111111111111111111111111111111", "positions_angstrom": [[7.823, 2.472, 9.873], [5.072, 6.774, 6.364], [4.616, 6.658, 10.4], [6.05, 4.568, 9.475], [1.891, 8.427, 11.406], [7.881, 7.636, 6.026], [1.552, 8.604, 6.369], [6.374, 8.849, 10.835], [4.52, 5.262, 9.592], [4.148, 9.952, 6.201], [6.814, 8.664, 12.404], [2.581, 6.09, 11.94], [2.979, 3.093, 6.271], [3.592, 2.109, 12.432], [3.766, 5.393, 8.093], [9.77, 1.144, 8.458], [4.413, 2.364, 6.502], [2.412, 7.725, 15.267], [8.202, 1.289, 8.862], [3.78, 4.144, 10.596], [1.189, 4.68, 7.853], [5.832, 3.13, 6.194], [3.95, 9.884, 12.47], [2.469, 7.542, 7.233], [9.342, 5.638, 5.305], [1.413, 6.813, 11.207], [3.346, 0.656, 11.729], [9.357, 4.074, 5.752], [6.7, 7.83, 8.218], [0.802, 9.751, 7.232], [1.227, 6.618, 9.633], [0.252, 5.694, 8.714], [4.373, 0.968, 5.654], [9.897, 6.681, 7.713], [2.63, 5.498, 5.77], [8.538, 7.756, 9.865], [3.447, 0.871, 8.656], [7.127, 10.059, 13.206], [0.477, 9.942, 9.896], [9.101, 5.898, 14.278], [6.74, 3.573, 14.512], [7.42, 2.819, 6.474], [1.883, 1.278, 8.472], [5.572, 5.663, 15.613], [0.444, 3.66, 5.664], [4.423, 2.023, 8.091], [1.805, 4.212, 6.396], [0.62, 0.262, 8.472], [2.746, 6.692, 16.574], [3.784, 10.035, 7.794], [9.432, 7.019, 6.173], [6.34, 7.835, 6.64], [5.82, 2.814, 11.484], [9.739, 5.023, 9.755], [7.307, 8.717, 9.474], [4.733, 4.786, 18.382], [8.34, 2.939, 5.066], [7.462, 1.465, 7.407], [3.282, 7.37, 14.011], [3.762, 0.62, 10.199], [4.4, 3.462, 11.935], [6.868, 3.613, 10.54], [5.275, 4.267, 14.739], [3.541, 6.37, 6.819], [8.438, 3.956, 7.15], [7.722, 10.272, 9.253], [2.795, 9.296, 5.496], [7.879, 10.328, 14.653], [5.598, 9.187, 6.076], [1.684, 0.584, 11.928], [0.24, 7.899, 5.63], [0.88, 9.72, 11.426], [7.805, 3.015, 23.916], [1.218, 4.877, 21.681], [2.454, 6.484, 21.864], [8.943, 4.716, 22.209], [7.804, 10.016, 23.916], [3.966, 1.261, 24.413], [0.938, 2.792, 20.207], [1.301, 6.51, 25.508], [7.849, 1.263, 25.873], [10.333, 6.512, 24.114], [10.332, 3.012, 24.116], [7.51, 3.023, 21.786], [2.596, 4.761, 25.884], [1.301, 3.01, 25.509], [1.23, 8.031, 21.444], [4.986, 1.215, 18.336], [6.173, 3.075, 20.143], [7.848, 4.762, 25.871], [6.556, 3.01, 25.503], [3.715, 4.728, 22.232], [9.218, 4.761, 24.401], [2.335, 2.964, 21.791], [4.986, 4.748, 20.517], [7.441, 10.009, 21.841], [0.155, 1.261, 25.929], [0.536, 5.031, 18.676], [8.893, 1.295, 22.312], [5.409, 1.26, 25.934], [3.625, 3.01, 20.239], [6.144, 9.891, 20.168], [1.302, 10.01, 25.509], [0.154, 4.762, 25.93], [2.555, 6.514, 23.927], [6.417, 4.758, 22.025], [10.198, 4.589, 20.39], [8.806, 10.17, 20.294], [4.939, 1.245, 20.295], [10.331, 10.01, 24.117], [0.86, 10.192, 20.276], [3.689, 8.268, 22.256], [5.079, 10.01, 24.121], [6.555, 6.509, 25.502], [2.596, 1.264, 25.885], [5.408, 8.259, 25.934], [5.01, 8.177, 20.534], [9.219, 1.261, 24.401], [1.135, 1.267, 22.211], [2.554, 3.015, 23.926], [7.806, 6.514, 23.916], [7.63, 6.458, 21.779], [10.054, 8.403, 18.467], [2.596, 8.263, 25.882], [3.968, 8.26, 24.411], [8.902, 2.94, 20.219], [10.018, 8.446, 20.429], [5.408, 4.76, 25.934], [7.848, 8.262, 25.87], [6.392, 1.262, 21.875], [2.332, 10.044, 21.816], [10.189, 1.281, 20.79], [0.154, 8.259, 25.931], [5.08, 3.01, 24.121], [6.243, 6.466, 20.196], [6.556, 10.009, 25.503], [9.219, 8.26, 24.4], [9.146, 6.486, 20.303], [3.643, 1.231, 22.163], [6.408, 8.205, 22.025], [5.08, 6.51, 24.119], [3.966, 4.76, 24.412], [2.554, 10.017, 23.927], [3.619, 9.925, 20.264], [9.088, 3.799, 16.187], [0.793, 7.577, 15.07], [3.961, 7.639, 12.141], [3.622, 6.524, 20.246], [2.164, 9.106, 18.172], [8.623, 8.903, 15.058], [2.359, 3.284, 17.646], [4.284, 0.589, 14.929], [8.742, 3.92, 14.319], [8.995, 0.991, 14.545], [6.813, 0.234, 15.799], [10.37, 9.614, 12.686], [6.736, 2.918, 17.433], [1.567, 1.422, 15.186], [10.486, 6.72, 11.995], [4.613, 6.345, 17.234], [4.583, 4.424, 13.242], [8.746, 6.188, 11.011], [2.77, 9.21, 15.774], [5.675, 7.817, 13.124], [4.408, 3.305, 15.717], [0.355, 1.26, 13.769], [7.38, 9.338, 17.898], [9.665, 6.234, 17.024], [9.723, 7.74, 13.785], [8.918, 8.31, 22.211], [7.687, 4.584, 11.562], [5.041, 8.002, 18.236], [10.24, 3.04, 13.307], [8.132, 7.716, 12.448]]}, "structure_after_r2SCAN": {"cell_angstrom": [10.5, 10.5, 31.0], "elements": "O O O O O O Si O Si Si Si O O O O O Si Si Si O O O O O O Si Si Si O O O Si O O O O Si O O O O Si O O O O Si Si O O Si Si O O Si O O O O O Si Si Si Si O O O Si O O O Si O O Hf O O Hf O Hf O O O Hf O Hf O O O O Hf O Hf Hf Hf Hf O O O O O O Hf O O O Hf O Hf O O O O Hf O O Hf Hf O O O Hf O O Hf O Hf O O O Hf Hf O O O Hf Hf O O O O Hf O O O O Zr O Ra O Ra Ra Zr O O O Ra O O Zr O Zr O O O Zr Ra Ra Zr O O O O O", "tags": "101110011011010001010010011000100001011110010000100011110011111001010101211122122221221112212111211211222111121122221212211221122111221221112221111111111111111111111111111111", "positions_angstrom": [[7.902, 2.479, 9.871], [5.072, 6.774, 6.364], [4.732, 6.55, 10.38], [6.068, 4.472, 9.387], [1.896, 8.359, 11.409], [7.881, 7.636, 6.026], [1.552, 8.604, 6.369], [6.413, 8.822, 10.865], [4.548, 5.171, 9.565], [4.148, 9.952, 6.201], [6.812, 8.568, 12.441], [2.592, 5.947, 11.67], [2.979, 3.093, 6.271], [3.676, 1.971, 12.428], [3.766, 5.393, 8.093], [9.77, 1.144, 8.458], [4.413, 2.364, 6.502], [2.57, 7.356, 15.2], [8.202, 1.289, 8.862], [3.824, 4.008, 10.528], [1.189, 4.68, 7.853], [5.832, 3.13, 6.194], [3.977, 9.723, 12.427], [2.469, 7.542, 7.233], [9.342, 5.638, 5.305], [1.397, 6.773, 11.134], [3.391, 0.527, 11.734], [9.357, 4.074, 5.752], [6.7, 7.83, 8.218], [0.802, 9.751, 7.232], [1.166, 6.724, 9.556], [0.252, 5.694, 8.714], [4.373, 0.968, 5.654], [9.897, 6.681, 7.713], [2.63, 5.498, 5.77], [8.559, 7.751, 9.861], [3.447, 0.871, 8.656], [7.025, 9.931, 13.333], [0.507, 9.926, 9.887], [9.187, 5.775, 14.237], [6.784, 3.408, 14.388], [7.42, 2.819, 6.474], [1.883, 1.278, 8.472], [5.508, 5.422, 15.567], [0.444, 3.66, 5.664], [4.423, 2.023, 8.091], [1.805, 4.212, 6.396], [0.62, 0.262, 8.472], [2.571, 6.114, 16.355], [3.784, 10.035, 7.794], [9.432, 7.019, 6.173], [6.34, 7.835, 6.64], [5.867, 2.722, 11.408], [9.77, 5.008, 9.77], [7.319, 8.708, 9.487], [4.594, 4.261, 18.247], [8.34, 2.939, 5.066], [7.462, 1.465, 7.407], [3.228, 6.916, 13.838], [3.76, 0.563, 10.185], [4.436, 3.33, 11.88], [6.888, 3.582, 10.5], [5.298, 4.048, 14.651], [3.541, 6.37, 6.819], [8.438, 3.956, 7.15], [7.715, 10.271, 9.254], [2.795, 9.296, 5.496], [7.912, 10.235, 14.701], [5.598, 9.187, 6.076], [1.731, 0.484, 11.95], [0.24, 7.899, 5.63], [0.892, 9.656, 11.417], [7.519, 2.383, 23.76], [0.946, 4.21, 21.639], [2.195, 5.848, 21.701], [8.679, 4.086, 22.08], [7.518, 9.384, 23.76], [3.68, 0.63, 24.257], [0.69, 2.123, 20.068], [1.015, 5.879, 25.352], [7.562, 0.632, 25.717], [10.047, 5.881, 23.958], [10.046, 2.38, 23.96], [7.236, 2.387, 21.614], [2.31, 4.129, 25.728], [1.015, 2.379, 25.352], [0.952, 7.383, 21.334], [4.213, 0.683, 18.203], [5.907, 2.406, 19.956], [7.562, 4.131, 25.715], [6.27, 2.378, 25.346], [3.464, 4.132, 22.11], [8.932, 4.13, 24.244], [2.056, 2.342, 21.644], [4.743, 4.149, 20.372], [7.154, 9.422, 21.666], [-0.131, 0.629, 25.773], [0.555, 4.509, 18.794], [8.61, 0.669, 22.166], [5.123, 0.628, 25.778], [3.369, 2.488, 20.139], [5.854, 9.384, 19.996], [1.016, 9.378, 25.353], [-0.132, 4.13, 25.774], [2.269, 5.883, 23.771], [6.168, 4.121, 21.858], [9.974, 3.964, 20.289], [8.535, 9.541, 20.136], [4.614, 0.65, 20.133], [10.045, 9.379, 23.961], [0.592, 9.547, 20.154], [3.409, 7.638, 22.114], [4.793, 9.379, 23.965], [6.269, 5.878, 25.346], [2.31, 0.632, 25.729], [5.122, 7.628, 25.778], [4.729, 7.604, 20.336], [8.932, 0.63, 24.245], [0.861, 0.621, 22.099], [2.267, 2.384, 23.769], [7.52, 5.883, 23.759], [7.388, 5.858, 21.608], [9.795, 7.89, 18.31], [2.31, 7.632, 25.726], [3.682, 7.629, 24.255], [8.646, 2.316, 20.056], [9.784, 7.825, 20.26], [5.122, 4.129, 25.777], [7.562, 7.631, 25.714], [6.105, 0.669, 21.782], [2.051, 9.354, 21.64], [9.933, 0.645, 20.676], [-0.132, 7.628, 25.774], [4.793, 2.379, 23.965], [6.018, 5.862, 20.073], [6.269, 9.378, 25.347], [8.933, 7.629, 24.244], [8.925, 5.853, 20.176], [3.371, 0.59, 21.948], [6.139, 7.629, 21.83], [4.794, 5.878, 23.963], [3.68, 4.129, 24.256], [2.267, 9.385, 23.77], [3.302, 9.256, 20.073], [9.01, 3.618, 16.135], [0.961, 7.68, 14.97], [3.975, 7.484, 12.096], [3.398, 5.893, 20.114], [1.876, 9.481, 17.772], [8.702, 8.834, 15.058], [2.351, 2.805, 17.555], [4.405, 0.318, 14.952], [8.78, 3.78, 14.278], [8.975, 0.92, 14.439], [6.95, 0.147, 15.928], [10.361, 9.546, 12.654], [6.75, 2.584, 17.328], [1.522, 0.867, 15.336], [10.51, 6.663, 11.981], [4.41, 5.889, 17.178], [4.614, 4.307, 13.163], [8.746, 6.179, 11.012], [3.384, 8.58, 15.861], [5.693, 7.63, 13.084], [4.446, 3.02, 15.561], [0.394, 1.058, 13.817], [7.234, 8.712, 17.735], [10.294, 5.855, 16.865], [9.791, 7.637, 13.819], [8.65, 7.693, 22.055], [7.67, 4.576, 11.522], [4.887, 7.461, 18.212], [10.452, 2.918, 13.476], [8.174, 7.68, 12.471]]}, "run_times": ["melt and quench of 2 cells with the learned potential PET-MAD, 64 runs (174 atoms): 2,303 to 6,166 s each on 4 vCPUs (AMD EPYC, Intel Xeon).", "r²SCAN relaxation, 127 runs (174 atoms): 258 to 2,136 s each on 16 vCPUs (AMD EPYC, Intel Xeon).", "HSE06 single point, 4 runs (174 atoms): 678 to 1,135 s each on 16 vCPUs (AMD EPYC)."]}